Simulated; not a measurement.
{"formula": "AgPtF4", "space_group": "I4/mcm", "property": "altermagnetism and spin splitting", "method": {"name": "r²SCAN", "program": "dft", "known_error": "Its classing of a given order agreed with a second analysis for all 137 antiferromagnets in our tests, so it is as sure as the calculated order and structure."}, "notes": ["These values belong to the calculated collinear order, which may well not be the real one, and another order would have others.", "The values leave out spin–orbit coupling.", "The remaining notes are on the crystal's structure and ground state.", "The ground state's two gaps alone don't show whether spin–orbit coupling has inverted the bands.", "The magnetic orders were compared without spin–orbit coupling, which is strong on Pt, and can change which is lowest.", "r²SCAN can choose the wrong magnetic order, or give one to a crystal that really has none."], "caution": "The crystal's structure or ground state is in some doubt; see the notes after the results.", "structure": {"cell": {"a": 5.513, "c": 11.116}, "sites": [["Ag", "4a", 0, 0, 0.25], ["Pt", "4d", 0, 0.5, 0], ["F", "16l", 0.1873, 0.6873, 0.1174]], "relaxed_in": "r²SCAN", "starting_structure": "a calculated one from the Open Quantum Materials Database"}, "values": {"is_altermagnet": false, "largest_spin_moment_within_a_sphere_μB": 0.47, "best_other_order_less_best_altermagnet_meV_per_magnetic_atom": -13}, "ground_state": {"method": "r²SCAN", "program": "dft", "energy_above_hull_meV_per_atom": 89, "magnetic_order": "antiferromagnetic"}, "notes_on_the_results": {"notes": ["In the calculated order, spins are parallel out to 5.51 Å, and opposed in all of the Pt–Pt pairs at 5.56 Å and in all at 6.79 Å. The real crystal's pattern can be another.", "It isn't an altermagnet, since a translation takes one spin's atoms to the other's, which makes the two spins' bands the same at every k-point. Of the orders that were searched, the best altermagnet lies 13 meV per Pt higher. That compares the best order of each sort on the structure and k-points of the search's rougher runs, and so leaves out what each gains by relaxing.", "The remaining notes are on the crystal's structure and ground state.", "Without a U, the gap in r²SCAN of a compound with moments on an open d shell can be several times too narrow."]}}